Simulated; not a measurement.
{"formula": "Sr5CaS6", "space_group": "C2/m", "property": "electric field gradients and quadrupole couplings", "method": {"name": "r²SCAN+rVV10", "program": "dft", "known_error": "In our tests on 74 crystals, 83 quadrupole couplings of various elements lay typically 10% from the measured ones, and within 25% four times in five, though small ones can be far off."}, "notes": ["The gradients are for atoms at rest. Vzz is the tensor's principal value of largest size. A coupling is the size of eQVzz/h, for the isotope's tabulated quadrupole moment Q (Stone, IAEA, INDC(NDS)-0833, 2021). A site's number counts its element's sites in the structure's order.", "The remaining notes are on the crystal's structure and ground state.", "The gap in r²SCAN+rVV10 is typically 20 to 30% too narrow, by our tests."], "values": {"sites": {"Sr1": {"Vzz_1e21_V_per_m2": 1.98, "asymmetry": 0.64, "isotope": "87Sr", "quadrupole_coupling_size_MHz": 14.6, "highest_NQR_line_MHz": 2.35}, "Sr2": {"Vzz_1e21_V_per_m2": -1.07, "asymmetry": 0.19, "isotope": "87Sr", "quadrupole_coupling_size_MHz": 7.92, "highest_NQR_line_MHz": 1.32}, "Sr3": {"Vzz_1e21_V_per_m2": 0.59, "asymmetry": 0.12, "isotope": "87Sr", "quadrupole_coupling_size_MHz": 4.34, "highest_NQR_line_MHz": 0.723}, "Ca": {"Vzz_1e21_V_per_m2": -0.081, "asymmetry": 0.57, "isotope": "43Ca", "quadrupole_coupling_size_MHz": 0.08, "highest_NQR_line_MHz": 0.017}, "S1": {"Vzz_1e21_V_per_m2": 1.01, "asymmetry": 0.4, "Vzz_axis": "along its bonds to Ca and Sr", "isotope": "33S", "quadrupole_coupling_size_MHz": 1.69, "highest_NQR_line_MHz": 0.866}, "S2": {"Vzz_1e21_V_per_m2": 1.0, "asymmetry": 0.2, "Vzz_axis": "along its bonds to Ca and Sr", "isotope": "33S", "quadrupole_coupling_size_MHz": 1.67, "highest_NQR_line_MHz": 0.841}}}, "structure": {"cell": {"a": 7.303, "b": 12.649, "c": 7.301, "beta": 109.48}, "sites": [["Sr", "2a", 0, 0, 0], ["Sr", "4g", 0, 0.3329, 0], ["Sr", "4h", 0, 0.1665, 0.5], ["Ca", "2d", 0, 0.5, 0.5], ["S", "4i", 0.2562, 0, 0.7451], ["S", "8j", 0.2448, 0.3371, 0.7457]], "relaxed_in": "r²SCAN+rVV10", "starting_structure": "a calculated one from the Alexandria database"}, "ground_state": {"method": "r²SCAN+rVV10", "program": "dft", "energy_above_hull_meV_per_atom": 10, "magnetic_order": "none"}, "notes_on_the_results": {"notes": ["By Löwdin's projections, S1's p orbital along the axis of Vzz holds 1.62 electrons, and the two across it 1.62 each on average; S2's p orbital along the axis of Vzz holds 1.62 electrons, and the two across it 1.62 each on average. These counts move charge from anions to cations, so they compare only between sites with like neighbours, and to about 0.03 electron. In our tests an imbalance of under 0.2 electron followed the gradient poorly."]}, "run_times": {"this_property": ["r²SCAN+rVV10 single point with electric field gradients (12 atoms, 5×5×5 k-mesh): 8 s on 16 vCPUs (AMD EPYC).", "r²SCAN+rVV10 single point (12 atoms, 5×5×5 k-mesh): 10 s on 16 vCPUs (AMD EPYC).", "Together these used 4.8 vCPU-minutes."]}}